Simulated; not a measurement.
{"step": "Ta((CH3)3CN)(N(CH3)2)3* → Ta((CH3)3CN)(CH3NCH2)(N(CH3)2)2* + H*", "face": "ε-TaN(10-11)", "about": "Part of a network of reactions for the thermal atomic layer deposition of TaN on itself. The slab was cut from the crystal at rev-vdW-DF2's lattice (a = 5.210, c = 2.913 Å), and is 9.2 Å thick, with its lowest 58% of atoms held and N outermost. In rev-vdW-DF2 it had the lowest surface energy of 12 endings with the film's own formula, of 4 low-index faces that aren't polar, each in its smallest cell. In rev-vdW-DF2's tests of this slab with Cl, CO and an adatom, a finer k-mesh than the energies' moved an energy of adsorption by up to 0.02 eV (0.7%), a wider cell (where the site was the same) by 0.006 eV (0.3%), and more held layers by 0.03 eV (1.1%), where the percentages are of those energies' mean size. Vibrations are taken on a rigid slab, so by the reduced mass the stretch of a bond to one of its N, other than H's, can be a quarter or more too low. The film is taken to be this form of the crystal, though it may grow in another, or be amorphous.", "method": "Plane-wave PAW DFT in our DFT code. rev-vdW-DF2 made the structures and vibrations, from starts that learned potentials proposed, and r²SCAN+rVV10, optB88-vdW and RPBE are single points on those structures. optB88-vdW is close kin to rev-vdW-DF2, so their agreement shows little, and RPBE has no dispersion, so it binds large fragments too weakly. A star marks what is adsorbed. Each fragment is alone in its cell on a clean face, where a film that grows is crowded and rough. Energies are electronic, with no zero-point energy unless they say so. The slab is Ta84N84, with its lowest 98 atoms held, in a cell of 1.96 nm² by 27.5 Å, with a dipole correction. Its k-mesh is 2×2 shifted for structures and 2×2 shifted for energies, which are extrapolated from a Gaussian smearing of 0.2 eV. Each energy had a search for lower electronic states. rev-vdW-DF2's also tested for a magnet, and the other methods have spin only where it found one. Wavenumbers are with the slab held still, so by the reduced mass the stretch of a bond to one of its atoms is too low, by up to about half where that atom is much the lighter. Reactants and products are each at their lowest found, and apart, from runs that aren't among those timed here. For a metal complex that any cycle doses, a whole silane, H2, O2, O3 and N2O, that is only among the forms in which it lands from the gas. Free molecules and solids were relaxed in rev-vdW-DF2 too, in cells and meshes of their own, and each method has one cutoff for them and the slab. Atoms count as bonded within 1.22 times the sum of their covalent radii plus 0.1 Å, and hollows of different stacking aren't told apart.", "search": "The learned potential PET-MAD began 18 scans and 40 guesses with the bonds half made, and refined the lowest, which it also tried at 24 other places. Another learned potential climbed from 32 copies of the lowest tops. DFT tried 4 of the lowest paths, and a lower one may exist. Moves between sites and conformers are taken to be faster than the step. One calculator jumped between all these structures, which is the likely cause of any warning on its trajectory's energy.", "known_errors": ["Against 15 barriers of small molecules on Ru, Rh, Ir and NiAl, derived from measurements (three are those of functionals that match molecular beams, one of them RPBE), the mean absolute error was 0.41 eV (46% of the mean size) in rev-vdW-DF2, 0.50 (55%) in r²SCAN+rVV10, 0.35 (39%) in optB88-vdW and 0.16 (18%) in RPBE. On average rev-vdW-DF2 put the 7 from the gas 0.56 eV (77%) too low, the 5 splittings on the surface 0.29 eV (31%) too low and the 3 recombinations 0.28 eV (22%) too high. In rev-vdW-DF2, 29 differences between them of over 0.2 eV (0.87 on average) were 58% off, and 86% had the right sign. So rev-vdW-DF2 missed our pass mark (0.2 eV and 25%, with differences under 50% off and 85% right in sign). RPBE met it. Trends between faces are barely tested. No measured case had a halogen, a precursor or a large ligand, or was on Mo or a silicide.", "In all 26 whole reactions that were checked against tabulated enthalpies (of metal halides, carbonyls and RuO₄), all four methods put the way from the gaseous precursor to the film too far uphill, by a mean 1.6 to 1.9 eV a molecule (47% to 57% of the mean size). Their spread doesn't show this error, and how it's shared among the steps is unknown.", "A random 162 steps were searched again on PET-MAD alone, about three times as hard and from another seed. In rev-vdW-DF2 its top was over 0.1 eV lower (about 14% of a typical barrier) in 24, and that much higher in 11. Only 10 of the lower ones were converged saddles that lead to the products, and those were at most 0.5 eV lower.", "As a test of the program alone, VASP made r²SCAN+rVV10 single points on the same structures for 1099 steps of smaller fragments without spin. Its barriers differed from our DFT code's by a mean 0.004 eV (0.6% of their mean size), and by at most 0.03."], "outcome": "The top is a saddle that was converged on DFT's forces, with a negative curvature along its mode. DFT relaxations from its two sides gave the structures before and after it. Those could stop at 0.05 eV/Å, so either may be a shelf and no true minimum.", "top_above_the_reactants_eV": {"rev-vdW-DF2": 0.29, "r²SCAN+rVV10": 0.27, "optB88-vdW": 0.38, "RPBE": 0.37, "range": "0.11 eV, 34% of their mean size (0.11 eV without RPBE)"}, "top_above_the_free_molecule_eV": {"rev-vdW-DF2": -3.74, "r²SCAN+rVV10": -4.33, "optB88-vdW": -3.93, "RPBE": -0.68, "range": "3.65 eV, 115% of their mean size (0.59 eV without RPBE)", "signs": "agree"}, "reaction_energy_eV": {"rev-vdW-DF2": -0.95, "r²SCAN+rVV10": -1.01, "optB88-vdW": -0.9, "RPBE": -0.85, "range": "0.16 eV, 17% of their mean size (0.11 eV without RPBE)", "signs": "agree"}, "rates": {"about": "By transition-state theory, at kT/h over the highest in free energy of the top and the two sides, with no tunnelling, diffusion or count of equivalent paths. Where two fragments meet, a constant is per site, and is to be multiplied by both coverages. The adsorbate's atoms vibrate harmonically on a rigid slab, with imaginary modes and those under 50 cm⁻¹ raised to that, which understates the entropy of what is loosely bound.", "°C": [200, 300, 400], "forward": {"rev-vdW-DF2_zero_point_change_to_the_top_eV": -0.18, "rev-vdW-DF2_prefactor_over_the_top_at_300_°C_per_s": "7.7e+12", "log10_rate_constant_per_s": {"rev-vdW-DF2": [11.6, 11.9, 12.1], "r²SCAN+rVV10": [11.9, 12.1, 12.3], "optB88-vdW": [10.7, 11.2, 11.5], "RPBE": [10.9, 11.3, 11.6], "range": [1.2, 0.9, 0.8], "range_without_RPBE": [1.2, 0.9, 0.8]}}, "backward": {"rev-vdW-DF2_zero_point_change_to_the_top_eV": 0.0, "rev-vdW-DF2_prefactor_over_the_top_at_300_°C_per_s": "4.2e+12", "log10_rate_constant_per_s": {"rev-vdW-DF2": [-0.6, 1.7, 3.3], "r²SCAN+rVV10": [-1.0, 1.4, 3.1], "optB88-vdW": [-1.0, 1.4, 3.1], "RPBE": [-0.4, 1.9, 3.5], "range": [0.6, 0.5, 0.4], "range_without_RPBE": [0.4, 0.3, 0.2]}}, "from_the_gas": {"about": "Of an ideal gas that is trapped at every collision, and then either leaves or takes this step, on 15 sites a nm².", "collisions_per_site_and_s_at_10_Pa": [4100.0, 3700.0, 3500.0], "log10_chance_per_collision": {"rev-vdW-DF2": [0.0, 0.0, 0.0], "r²SCAN+rVV10": [0.0, 0.0, 0.0], "optB88-vdW": [0.0, 0.0, 0.0], "RPBE": [-2.0, -3.3, -4.1], "range": [2.0, 3.3, 4.1], "range_without_RPBE": [0.0, 0.0, 0.0]}}}, "in_rev-vdW-DF2": {"apart": {"Ta((CH3)3CN)(N(CH3)2)3*": "Ta to 4 Ta; N to 1 Ta (×2)", "Ta((CH3)3CN)(CH3NCH2)(N(CH3)2)2*": "Ta to 1 N and 2 Ta; C to 2 Ta; N to 1 Ta (×2)", "H*": "H to 2 Ta"}, "along_the_path": {"before": {"eV_against_the_top_on_the_structures_mesh": -0.21, "parting_C25–H26_Å": 1.15, "bonded": "Ta to 1 N and 2 Ta; N to 1 Ta (×2); C to 1 Ta; H to 1 Ta"}, "top": {"eV_against_the_top_on_the_structures_mesh": 0.0, "parting_C25–H26_Å": 1.43, "bonded": "Ta to 1 N and 2 Ta; N to 1 Ta (×2); C to 1 Ta; H to 1 Ta"}, "after": {"eV_against_the_top_on_the_structures_mesh": -0.99, "parting_C25–H26_Å": 2.46, "bonded": "Ta to 1 N and 2 Ta; H to 1 Ta; N to 1 Ta (×2); C to 1 Ta; H to 2 Ta"}}, "at_the_top": {"bonds_to_the_slab_Å": {"Ta1–N(s)": [2.12], "Ta1–Ta(s)": [3.16, 3.31], "N20–Ta(s)": [2.21], "C25–Ta(s)": [2.48], "H26–Ta(s)": [1.89], "N29–Ta(s)": [2.3]}, "own_bonds_Å": {"C2–C6": 1.54, "C6–C7": 1.54, "C6–C11": 1.54, "Ta1–N15": 1.79, "C6–N15": 1.45, "Ta1–N20": 2.23, "C16–N20": 1.48, "N20–C21": 1.48, "Ta1–N29": 2.24, "C25–N29": 1.47, "N29–C30": 1.47, "Ta1–N38": 2.01, "C34–N38": 1.46, "N38–C39": 1.46}, "bader_charge_e": -0.42, "bader_charges_e": {"Ta1": 2.37, "C2": 0.03, "C6": 0.41, "C7": 0.03, "C11": 0.01, "N15": -1.19, "C16": 0.29, "N20": -1.2, "C21": 0.28, "C25": 0.04, "N29": -1.17, "C30": 0.28, "C34": 0.32, "N38": -1.12, "C39": 0.34}, "work_function_eV": {"clean": 4.27, "with_it": 3.6}, "d_band_centre_of_the_bonded_atoms_when_clean_eV": 0.84, "largest_move_of_a_slab_atom_Å": 0.1, "wavenumbers_cm-1": "986i 31 48 56 69 71 79 89 107 125 133 145 180 185 201 207 212 216 225 238 242 257 262 275 288 299 304 308 311 317 321 333 354 357 369 383 432 457 481 488 497 501 532 558 729 789 884 886 892 898 928 947 994 1002 1004 1007 1018 1031 1062 1072 1082 1095 1118 1120 1126 1129 1136 1154 1183 1190 1201 1224 1228 1234 1314 1332 1359 1373 1376 1383 1391 1402 1405 1408 1413 1422 1425 1429 1432 1433 1436 1437 1441 1443 1445 1454 1455 1459 1464 1716 2779 2851 2864 2870 2888 2890 2899 2910 2923 2924 2926 2936 2945 2949 2975 2976 2976 2988 2994 3004 3006 3012 3014 3019 3025 3049", "structure_Å": "Ta1 0.00 0.00 2.10; C2 -2.24 1.77 5.06; H3 -3.01 2.44 5.47; H4 -2.51 0.73 5.30; H5 -1.28 2.00 5.54; C6 -2.12 1.95 3.53; C7 -1.70 3.40 3.22; H8 -2.42 4.11 3.64; H9 -0.71 3.61 3.64; H10 -1.66 3.56 2.13; C11 -3.50 1.69 2.88; H12 -3.91 0.72 3.19; H13 -4.21 2.48 3.14; H14 -3.36 1.67 1.77; N15 -1.14 1.03 3.02; C16 -2.61 -1.71 2.15; H17 -3.19 -2.59 1.84; H18 -3.08 -0.80 1.73; H19 -2.64 -1.63 3.25; N20 -1.21 -1.83 1.68; C21 -0.68 -3.09 2.26; H22 -0.67 -3.02 3.36; H23 -1.33 -3.93 1.97; H24 0.34 -3.28 1.90; C25 1.36 2.67 1.51; H26 2.40 3.24 0.71; H27 0.27 2.78 1.45; H28 1.68 3.09 2.48; N29 1.72 1.25 1.39; C30 3.03 1.04 2.02; H31 3.45 0.05 1.72; H32 2.95 1.02 3.12; H33 3.74 1.84 1.74; C34 2.19 -1.84 3.19; H35 1.99 -2.84 3.63; H36 3.16 -1.49 3.59; H37 2.30 -1.98 2.10; N38 1.12 -0.90 3.51; C39 0.99 -0.75 4.95; H40 0.78 -1.72 5.43; H41 0.18 -0.05 5.19; H42 1.93 -0.37 5.39; Ta(s) 1.45 0.63 -0.81; Ta(s) -0.89 -1.56 -0.49; N(s) -0.43 0.36 0.05; Ta(s) 1.24 4.08 -0.53"}}, "notes": ["Whatever has over nine atoms other than H is in a wider cell than the rest. Each energy is taken against its own cell's clean slab."], "run_times": ["a search for a fragment's poses with the learned potential PET-MAD (210 atoms): 3,317 s on 16 vCPUs (AMD EPYC).", "a search for a step's saddles with the learned potential PET-MAD (210 atoms): 4,255 s on 16 vCPUs (Intel Xeon).", "rev-vdW-DF2 search for a saddle and its ends in our DFT code, with the learned potential PET-MAD choosing the steps, 2 runs (210 atoms): 4,818 to 6,345 s each on 16 vCPUs (AMD EPYC, Intel Xeon).", "rev-vdW-DF2 relaxation of a slab in our DFT code (168 atoms): 202 s on 16 vCPUs (Intel Xeon).", "a run of our DFT code that needed more memory, 2 runs (168 to 210 atoms): 312 to 369 s each on 16 vCPUs (AMD EPYC).", "rev-vdW-DF2 single point on a slab in our DFT code, with a search for lower electronic states, 2 runs (168 to 210 atoms): 890 to 1,294 s each on 32 vCPUs (AMD EPYC).", "r²SCAN+rVV10 single point on a slab in our DFT code, with a search for lower electronic states, 2 runs (168 to 210 atoms): 667 to 1,000 s each on 16 vCPUs (AMD EPYC, Intel Xeon).", "optB88-vdW single point on a slab in our DFT code, with a search for lower electronic states, 2 runs (168 to 210 atoms): 496 to 760 s each on 16 vCPUs (Intel Xeon).", "RPBE single point on a slab in our DFT code, with a search for lower electronic states, 2 runs (168 to 210 atoms): 249 to 431 s each on 16 vCPUs (AMD EPYC, Intel Xeon).", "rev-vdW-DF2 single point on a slab in our DFT code, with a search for lower electronic states (168 atoms): 192 s on 16 vCPUs (AMD EPYC).", "searches for saddles and their ends with a learned potential, and not DFT (210 atoms): 35 s on one shared H100.", "rev-vdW-DF2 force constants of an adsorbate by finite differences in our DFT code, 7 runs (210 atoms): 3,491 to 13,422 s each on 16 vCPUs (AMD EPYC, Intel Xeon)."]}